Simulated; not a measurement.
{"fragment": "H2", "formula": "H2", "covered_by": "tmm*, 2 in the cell, or 1.9 a nm²", "abbreviations": {"tmm": "trimethylenemethane, C4H6"}, "face": "RuAl(100)", "about": "Part of a network of reactions for the thermal atomic layer deposition of RuAl on itself. The slab was cut from the crystal at rev-vdW-DF2's lattice (a = 2.993 Å), and is 8.8 Å thick, with its lowest 57% of atoms held and Al outermost. In rev-vdW-DF2 it had the lowest surface energy of 8 endings of 5 low-index faces that aren't polar, each in its smallest cell, at chemical potentials midway between those of the film's equilibria with its two neighbouring solids. In rev-vdW-DF2's tests of this slab with Cl, CO and an adatom, a finer k-mesh than the energies' moved an energy of adsorption by up to 0.02 eV (0.9%), a wider cell (where the site was the same) by 0.02 eV (0.9%), and more held layers by 0.02 eV (1.2%), where the percentages are of those energies' mean size.", "method": "Plane-wave PAW DFT in our DFT code. rev-vdW-DF2 made the structures and vibrations, from starts that learned potentials proposed, and r²SCAN+rVV10, optB88-vdW and RPBE are single points on those structures. optB88-vdW is close kin to rev-vdW-DF2, so their agreement shows little. RPBE has no dispersion, so it binds large fragments too weakly, to the slab and to each other. A star marks what is adsorbed. Energies are electronic, with no zero-point energy unless they say so. PET-MAD ran with D3 dispersion. The slab is Al48Ru36, with its lowest 48 atoms held, in a cell of 1.07 nm² by 25 Å, with a dipole correction. Its k-mesh is 2×2 shifted for structures and 3×3 for energies, which are extrapolated from a Gaussian smearing of 0.2 eV. Each energy had a search for lower electronic states. rev-vdW-DF2's also tested for a magnet, and the other methods have spin only where it found one. In a bond or a structure the slab's atoms are marked (s) and the layer's (l), and z is from the slab's highest atom under the layer alone. Atoms count as bonded within 1.22 times the sum of their covalent radii plus 0.1 Å, and hollows of different stacking aren't told apart. Wavenumbers are with the slab held still, so by the reduced mass the stretch of a bond to one of its atoms is too low, by up to about half where that atom is much the lighter. The layer is held still too, so the stretch of a heavy atom's bond to one of its light atoms can be several times too low. The layer's copies are spectators, and whatever the equation names is added to them. Every structure has that same count, which stay whole on the slab but are arranged anew, and its energy is taken against the layer alone, as its own search arranged it, which needn't be the lowest way. What is added can squeeze the spectators into the rest of a small cell, which can cost more than on a wide face at this coverage. Only a metal atom that is added, bare or in a complex, may bond to spectators, and not if one of its ligands is their like. Any other bond to one counts as another species, and so as another step. Whether such a layer would form, or last at a process's temperature, isn't tested here.", "the_layer_alone_in_rev-vdW-DF2": {"copies_by_their_bonds": {"C to 1 Al (×3)": 2}}, "known_errors": ["Against 9 binding energies of H, O and small molecules on Ru, Rh and Ir, derived from measurements, the mean absolute error was 0.33 eV (29% of the mean size) in rev-vdW-DF2, 0.49 (43%) in r²SCAN+rVV10, 0.33 (29%) in optB88-vdW and 0.29 (25%) in RPBE. In rev-vdW-DF2, all of them were too strong. RPBE's error is mostly that of NH₃ and two alkanes, which it binds too weakly or not at all. In rev-vdW-DF2, 7 differences between them of over 0.2 eV (0.61 on average) were 25% off, and 100% had the right sign. So rev-vdW-DF2 missed our pass mark (0.2 eV and 25%, with differences under 50% off and 85% right in sign). Trends between faces are barely tested. No measured case had a halogen, a precursor or a large ligand, or was on Mo or a compound.", "That check is of clean faces. Among spectators only two values were checked, water's binding among O on Ru and CO's barrier to burning among O on Rh (with 0.44 of a layer, against the measured 0.5), and the mean absolute error was 0.18 eV (20% of the mean size) in rev-vdW-DF2, 0.33 (37%) in r²SCAN+rVV10, 0.18 (21%) in optB88-vdW and 0.27 (30%) in RPBE. These are too few for a pass.", "A lower arrangement may exist. A fragment that is no step's reactant has seldom had such a start.", "Of 161 random states and tops on covered faces, a search twice as long from another seed found one lower by over 0.1 eV for 29 (18%), by 1.12 eV at most, and only a higher one for 25. It found one for 1 of the 2 that had none.", "In 14 random cases with no spin in the narrower cells, VASP's r²SCAN+rVV10 gave the saddles' heights over their two ends within 0.008 eV of this program's on average (1.0% of their mean size), and 0.04 eV at worst."], "search": "The learned potential PET-MAD relaxed 56 starts, and then 32 changes to the lowest. The starts brought the free molecule down onto the layer or into a hole in it, or took its poses from the clean face, so a lower form may lie behind a barrier. Another learned potential relaxed the lowest again. DFT relaxed 5 of the proposed structures.", "reaction": "H2(g) → H2*", "its_energy_eV": {"covered": {"rev-vdW-DF2": -0.07, "r²SCAN+rVV10": -0.06, "optB88-vdW": -0.09, "RPBE": 0.02, "range": "0.11 eV, of values near zero (0.03 eV without RPBE)", "signs": "too near zero to tell"}, "clean": {"rev-vdW-DF2": -0.05, "r²SCAN+rVV10": -0.04, "optB88-vdW": -0.06, "RPBE": 0.01}}, "rise_from_the_clean_face_eV": {"rev-vdW-DF2": -0.03, "r²SCAN+rVV10": -0.02, "optB88-vdW": -0.03, "RPBE": 0.01, "range": "0.04 eV, of values near zero (0.01 eV without RPBE)", "signs": "too near zero to tell"}, "in_rev-vdW-DF2": {"bonded": "it lies clear of the slab", "bonded_on_the_clean_face": "no bond to the slab", "bonds_to_the_slab_Å": "none, and the nearest contact is 3.16 Å", "own_bonds_Å": {"H1–H2": 0.75}, "bader_charge_e": -0.02, "bader_charges_e": {"H1": -0.02, "H2": 0.0}, "work_function_eV": {"the_layer_alone": 3.76, "with_it": 3.74}, "wavenumbers_cm-1": "49i 122 141 157 165 4238", "to_the_nearest_spectators_Å": ["H2–H(l) 2.81", "H1–H(l) 2.83"], "structure_Å": "H1 0.00 0.00 2.89; H2 -0.30 -0.50 3.37; H(l) 1.77 -2.22 2.57; H(l) -2.70 0.76 2.57"}, "run_times": ["a search for a fragment's layers with the learned potential PET-MAD (144 atoms): 2,945 s on 16 vCPUs (AMD EPYC).", "anneals by molecular dynamics, and relaxations with a learned potential, and not DFT (104 atoms): 141 s on one shared H100.", "relaxations with a learned potential, and not DFT, 2 runs (104 to 106 atoms): 1 to 2 s each on one shared H100.", "rev-vdW-DF2 relaxation of a slab in our DFT code, 9 runs (104 to 106 atoms): 65 to 456 s each on 16 vCPUs (AMD EPYC, Intel Xeon).", "rev-vdW-DF2 single point on a slab in our DFT code, with a search for lower electronic states, 4 runs (104 to 106 atoms): 25 to 491 s each on 16 vCPUs (AMD EPYC, Intel Xeon).", "a search for a fragment's poses with the learned potential PET-MAD (86 atoms): 145 s on 16 vCPUs (AMD EPYC).", "a search for a fragment's poses among spectators with the learned potential PET-MAD (106 atoms): 261 s on 16 vCPUs (Intel Xeon).", "r²SCAN+rVV10 single point on a slab in our DFT code, with a search for lower electronic states, 2 runs (104 to 106 atoms): 160 to 363 s each on 16 vCPUs (AMD EPYC, Intel Xeon).", "optB88-vdW single point on a slab in our DFT code, with a search for lower electronic states, 2 runs (104 to 106 atoms): 67 to 146 s each on 16 vCPUs (Intel Xeon).", "RPBE single point on a slab in our DFT code, with a search for lower electronic states, 2 runs (104 to 106 atoms): 33 to 77 s each on 16 vCPUs (AMD EPYC, Intel Xeon).", "rev-vdW-DF2 force constants of an adsorbate by finite differences in our DFT code (106 atoms): 269 s on 16 vCPUs (Intel Xeon)."]}